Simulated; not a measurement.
{"formula": "Ag4HfTe4", "space_group": "I-42m", "property": "infrared spectrum", "method": {"name": "r²SCAN+rVV10, from the harmonic vibrations at Γ and the Born charges, with the response to a field in r²SCAN", "program": "dft", "known_error": "In our tests of r²SCAN on 200 measured infrared and Raman lines of 41 crystals, half of the frequencies were within 1.6% and nine in ten within 7%, soft ones worst, but no intensity was compared with a measurement."}, "notes": ["By symmetry, the optical modes are 3A1 + B1, seen in Raman spectra alone; 4B2 + 7E, seen in both Raman and infrared spectra; and 2A2, seen in neither.", "Only a few kinds of bond are examined in naming a mode's motion, so it may also stretch others.", "The lines are at their harmonic, transverse frequencies. Stability away from Γ wasn't calculated. Intensities are areas, averaged over directions and for a mole of the formula as it's written. A relative one has the largest as 100, and is null where symmetry forbids the line. Brackets give the direction of the field that is absorbed. Only the main shares of the kinetic energy are given.", "The values leave out spin–orbit coupling.", "The remaining notes are on the crystal's structure and ground state.", "r²SCAN+rVV10 puts Cu's and Ag's filled d levels too high, so such a compound's gap is typically 0.6 to 1.1 eV too narrow, and can close.", "With spin–orbit coupling a gap in r²SCAN+rVV10 is usually too narrow, so it needn't be nearer the real one than the gap without."], "values": {"infrared_active_lines": 11, "strongest_line_cm-1": 189, "its_intensity_km_per_mol": 174, "total_intensity_km_per_mol": 360, "highest_polar_longitudinal_frequency_cm-1": 195, "lines": [{"frequency_cm-1": 30, "symmetry": "E (⊥ c)", "relative_intensity": 0, "raman_active": true, "kinetic_energy": "Ag 55%, Te 45%"}, {"frequency_cm-1": 37, "symmetry": "A2", "relative_intensity": null, "raman_active": false, "kinetic_energy": "Ag 61%, Te 39%"}, {"frequency_cm-1": 53, "symmetry": "E (⊥ c)", "relative_intensity": 1, "raman_active": true, "kinetic_energy": "Ag 78%, Te 21%"}, {"frequency_cm-1": 65, "symmetry": "A1", "relative_intensity": null, "raman_active": true, "kinetic_energy": "Ag 71%, Te 29%"}, {"frequency_cm-1": 87, "symmetry": "E (⊥ c)", "relative_intensity": 17, "raman_active": true, "kinetic_energy": "Ag 54%, Te 24%, Hf 22%"}, {"frequency_cm-1": 90, "symmetry": "B2 (∥ c)", "relative_intensity": 0, "raman_active": true, "kinetic_energy": "Ag 49%, Hf 35%, Te 16%"}, {"frequency_cm-1": 97, "symmetry": "E (⊥ c)", "relative_intensity": 0, "raman_active": true, "kinetic_energy": "Ag 75%, Hf 23%"}, {"frequency_cm-1": 98, "symmetry": "B2 (∥ c)", "relative_intensity": 9, "raman_active": true, "kinetic_energy": "Ag 67%, Te 23%"}, {"frequency_cm-1": 116, "symmetry": "B1", "relative_intensity": null, "raman_active": true, "kinetic_energy": "Te 100%"}, {"frequency_cm-1": 130, "symmetry": "A1", "relative_intensity": null, "raman_active": true, "kinetic_energy": "Te 82%, Ag 18%"}, {"frequency_cm-1": 130, "symmetry": "B2 (∥ c)", "relative_intensity": 14, "raman_active": true, "kinetic_energy": "Te 60%, Ag 40%", "motion": "stretches Ag–Te"}, {"frequency_cm-1": 135, "symmetry": "E (⊥ c)", "relative_intensity": 20, "raman_active": true, "kinetic_energy": "Te 53%, Ag 46%", "motion": "stretches Ag–Te"}, {"frequency_cm-1": 137, "symmetry": "A2", "relative_intensity": null, "raman_active": false, "kinetic_energy": "Te 61%, Ag 39%", "motion": "stretches Ag–Te"}, {"frequency_cm-1": 141, "symmetry": "E (⊥ c)", "relative_intensity": 2, "raman_active": true, "kinetic_energy": "Te 54%, Ag 46%", "motion": "stretches Ag–Te"}, {"frequency_cm-1": 174, "symmetry": "A1", "relative_intensity": null, "raman_active": true, "kinetic_energy": "Te 90%", "motion": "stretches Ag–Te"}, {"frequency_cm-1": 188, "symmetry": "B2 (∥ c)", "relative_intensity": 43, "raman_active": true, "kinetic_energy": "Te 56%, Hf 39%", "motion": "stretches Hf–Te"}, {"frequency_cm-1": 189, "symmetry": "E (⊥ c)", "relative_intensity": 100, "raman_active": true, "kinetic_energy": "Te 56%, Hf 36%", "motion": "stretches Hf–Te"}]}, "structure": {"cell": {"a": 6.438, "c": 12.875}, "sites": [["Ag", "4c", 0, 0.5, 0], ["Ag", "4e", 0, 0, 0.2443], ["Hf", "2a", 0, 0, 0], ["Te", "8i", 0.2494, 0.2494, 0.1236]], "relaxed_in": "r²SCAN+rVV10", "starting_structure": "a calculated one from the Alexandria database"}, "ground_state": {"method": "r²SCAN+rVV10", "program": "dft", "energy_above_hull_meV_per_atom": 60, "magnetic_order": "none"}, "notes_on_the_results": {"notes": ["The Born charges, as means over directions and each element's atoms, are 0.83 for Ag, 1.84 for Hf and −1.29 for Te. A line's dipole needn't follow from the mean Born charges, since their principal values run from 0.59 to 1.24 for Ag and from −2.54 to −0.66 for Te."]}, "run_times": {"this_property": ["r²SCAN+rVV10 finite-difference Γ-point phonons with their ground state (9 atoms, 75 k-points): 43 s on 16 vCPUs (AMD EPYC).", "r²SCAN DFPT permittivity and Born charges with their ground state (9 atoms, 75 k-points, further k-points of its own for the field's response): 28 s on 16 vCPUs (AMD EPYC).", "Together these used 19 vCPU-minutes."]}}